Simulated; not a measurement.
{"step": "H2* + I* → HI* + H*", "covered_by": "I*, 9 in the cell, or 6.4 a nm²", "face": "Al₃Ti(110)", "about": "Part of a network of reactions for the thermal atomic layer deposition of Al3Ti on itself. The slab was cut from the crystal at rev-vdW-DF2's lattice (a = 3.833, c = 8.610 Å), and is 8.1 Å thick, with its lowest 57% of atoms held and Al outermost. In rev-vdW-DF2 it had the lowest surface energy of 23 endings of 9 low-index faces that aren't polar, each in its smallest cell, at chemical potentials midway between those of the film's equilibria with its two neighbouring solids. In rev-vdW-DF2's tests of this slab with Cl, CO and an adatom, a finer k-mesh than the energies' moved an energy of adsorption by up to 0.03 eV (1.9%), a wider cell (where the site was the same) by 0.007 eV (0.5%), and more held layers by 0.07 eV (4.5%), where the percentages are of those energies' mean size.", "method": "Plane-wave PAW DFT in our DFT code. rev-vdW-DF2 made the structures and vibrations, from starts that learned potentials proposed, and r²SCAN+rVV10, optB88-vdW and RPBE are single points on those structures. optB88-vdW is close kin to rev-vdW-DF2, so their agreement shows little. RPBE has no dispersion, so it binds large fragments too weakly, to the slab and to each other. A star marks what is adsorbed. Energies are electronic, with no zero-point energy unless they say so. PET-MAD ran with D3 dispersion. The slab is Al66Ti18, with its lowest 48 atoms held, in a cell of 1.40 nm² by 25 Å, with a dipole correction. Its k-mesh is 2×2 shifted for structures and 3×3 shifted for energies, which are extrapolated from a Gaussian smearing of 0.2 eV. Each energy had a search for lower electronic states. rev-vdW-DF2's also tested for a magnet, and the other methods have spin only where it found one. In a bond or a structure the slab's atoms are marked (s) and the layer's (l), and z is from the slab's highest atom under the layer alone. Atoms count as bonded within 1.22 times the sum of their covalent radii plus 0.1 Å, and hollows of different stacking aren't told apart. Wavenumbers are with the slab held still, so by the reduced mass the stretch of a bond to one of its atoms is too low, by up to about half where that atom is much the lighter. The layer is held still too, so the stretch of a heavy atom's bond to one of its light atoms can be several times too low. The layer's copies are spectators, and whatever the equation names is added to them. Every structure has that same count, which stay whole on the slab but are arranged anew, and its energy is taken against the layer alone, as its own search arranged it, which needn't be the lowest way. What is added can squeeze the spectators into the rest of a small cell, which can cost more than on a wide face at this coverage. Only a metal atom that is added, bare or in a complex, may bond to spectators, and not if one of its ligands is their like. Any other bond to one counts as another species, and so as another step. Whether such a layer would form, or last at a process's temperature, isn't tested here. Each reactant and product is at its lowest found, in a cell of its own with the whole layer. But H2* was sought by landing the free molecule, so a lower form may lie behind a barrier. A path may pass through such a form, and the values still count from the given one.", "the_layer_alone_in_rev-vdW-DF2": {"copies_by_their_bonds": {"I to 1 Al": 3, "I to 1 Al and 1 Ti": 2, "I to 2 Al and 1 Ti": 2, "I to 2 Al": 2}}, "search": "The learned potential PET-MAD began 18 scans and 40 guesses with the bonds half made, tried tops in 112 further arrangements of the spectators, and refined the lowest. A further search put DFT's top on the clean face among the spectators. DFT tried only the lowest few paths, and a lower one may exist. Moves between sites, of the spectators too, are taken to be faster than the step.", "known_errors": ["Against 15 barriers of small molecules on Ru, Rh, Ir and NiAl, derived from measurements (three are those of functionals that match molecular beams, one of them RPBE), the mean absolute error was 0.41 eV (46% of the mean size) in rev-vdW-DF2, 0.50 (55%) in r²SCAN+rVV10, 0.35 (39%) in optB88-vdW and 0.16 (18%) in RPBE. On average rev-vdW-DF2 put the 7 from the gas 0.56 eV (77%) too low, the 5 splittings on the surface 0.29 eV (31%) too low and the 3 recombinations 0.28 eV (22%) too high. In rev-vdW-DF2, 29 differences between them of over 0.2 eV (0.87 on average) were 58% off, and 86% had the right sign. So rev-vdW-DF2 missed our pass mark (0.2 eV and 25%, with differences under 50% off and 85% right in sign). RPBE met it. Trends between faces are barely tested. No measured case had a halogen, a precursor or a large ligand, or was on Mo or a silicide.", "That check is of clean faces. Among spectators only two values were checked, water's binding among O on Ru and CO's barrier to burning among O on Rh (with 0.44 of a layer, against the measured 0.5), and the mean absolute error was 0.18 eV (20% of the mean size) in rev-vdW-DF2, 0.33 (37%) in r²SCAN+rVV10, 0.18 (21%) in optB88-vdW and 0.27 (30%) in RPBE. These are too few for a pass.", "A lower arrangement may exist. A fragment that is no step's reactant has seldom had such a start.", "Of 161 random states and tops on covered faces, a search twice as long from another seed found one lower by over 0.1 eV for 29 (18%), by 1.12 eV at most, and only a higher one for 25. It found one for 1 of the 2 that had none.", "In 14 random cases with no spin in the narrower cells, VASP's r²SCAN+rVV10 gave the saddles' heights over their two ends within 0.008 eV of this program's on average (1.0% of their mean size), and 0.04 eV at worst."], "outcome": "The top is a saddle that was converged on DFT's forces, with a negative curvature along its mode. DFT relaxations from its two sides gave the structures before and after it. Those could stop at 0.05 eV/Å, so either may be a shelf and no true minimum.", "top_above_the_products_eV": {"covered": {"rev-vdW-DF2": 0.76, "r²SCAN+rVV10": 0.98, "optB88-vdW": 0.74, "RPBE": 1.23, "range": "0.49 eV, 53% of their mean size (0.24 eV without RPBE)"}, "clean": {"rev-vdW-DF2": 0.29, "r²SCAN+rVV10": 0.27, "optB88-vdW": 0.27, "RPBE": 0.23}}, "rise_of_the_top_from_the_clean_face_eV": {"r²SCAN+rVV10": 0.54, "optB88-vdW": 0.31, "RPBE": 0.83, "signs": "agree"}, "rates": {"about": "By transition-state theory, at kT/h over the highest in free energy of the top and the two sides, with no tunnelling, diffusion or count of equivalent paths. Where two fragments meet, a constant is per site, and is to be multiplied by both coverages. The adsorbate's atoms vibrate harmonically on a rigid slab, with imaginary modes and those under 50 cm⁻¹ raised to that, which understates the entropy of what is loosely bound. They leave out the layer's own vibrations and the entropy of its arrangements. The reactants apart have no energy here, so no rise to them is counted.", "°C": [200, 300, 400], "backward": {"rev-vdW-DF2_zero_point_change_to_the_top_eV": -0.05, "rev-vdW-DF2_prefactor_over_the_top_at_300_°C_per_s": "1.4e+12", "log10_rate_constant_per_s": {"rev-vdW-DF2": [4.6, 5.9, 6.8], "r²SCAN+rVV10": [2.1, 3.9, 5.1], "optB88-vdW": [4.7, 6.0, 7.0], "RPBE": [-0.5, 1.8, 3.3], "range": [5.2, 4.2, 3.7], "range_without_RPBE": [2.6, 2.1, 1.9]}}}, "in_rev-vdW-DF2": {"apart": {"H2*": "it lies clear of the slab", "H*": "H to 2 Al and 1 Ti", "HI*": "it lies clear of the slab"}, "along_the_path": {"before": {"eV_against_the_top_on_the_structures_mesh": -0.73, "parting_H1–H2_Å": 0.77, "forming_H1–I3_Å": 2.7, "bonded": "I to 2 Al"}, "top": {"eV_against_the_top_on_the_structures_mesh": 0.0, "parting_H1–H2_Å": 1.36, "forming_H1–I3_Å": 1.71, "bonded": "H to 1 Al"}, "after": {"eV_against_the_top_on_the_structures_mesh": -0.29, "parting_H1–H2_Å": 2.56, "forming_H1–I3_Å": 1.65, "bonded": "H to 2 Al"}}, "at_the_top": {"bonds_to_the_slab_Å": {"H2–Al(s)": [1.71]}, "own_bonds_Å": {"H1–I3": 1.71}, "bader_charge_e": -0.79, "bader_charges_e": {"H1": 0.03, "H2": -0.73, "I3": -0.09}, "work_function_eV": {"the_layer_alone": 5.03, "with_it": 5.08}, "wavenumbers_cm-1": "18i 38 51 287 441 484 660 1204 1625", "to_the_nearest_spectators_Å": ["H2–I(l) 3.21", "H2–I(l) 3.63", "I3–I(l) 3.77"], "structure_Å": "H1 0.00 0.00 2.24; H2 -0.20 0.98 1.32; I3 -0.13 -1.32 3.31; Al(s) 0.60 1.13 -0.19; I(l) 1.36 3.26 2.93; I(l) -2.59 3.11 3.02; I(l) -2.97 -0.12 1.13"}}, "notes": ["I* has no energy on this layer, as no calculation of it there had given one."], "doubts": ["Some of these results are doubtful; see the notes after them."], "notes_on_the_results": {"doubts": ["In rev-vdW-DF2 2 of 5 starts of HI* on the clean face didn't stay as they were. The lowest of those became H* + I*, 1.47 eV below the given state, which may be short-lived.", "The top, with the layer, moves an atom of the slab by about 1.58 Å, so it doesn't simply lie on the face as that was cut."]}, "run_times": ["a search for a fragment's layers with the learned potential PET-MAD (102 atoms): 2,331 s on 16 vCPUs (AMD EPYC).", "anneals by molecular dynamics, and relaxations with a learned potential, and not DFT (93 atoms): 126 s on one shared H100.", "relaxations with a learned potential, and not DFT (93 atoms): 3 s on one shared H100.", "rev-vdW-DF2 relaxation of a slab in our DFT code, 5 runs (93 atoms): 80 to 178 s each on 16 vCPUs (AMD EPYC).", "rev-vdW-DF2 single point on a slab in our DFT code, with a search for lower electronic states, 3 runs (93 to 96 atoms): 19 to 629 s each on 16 vCPUs (AMD EPYC, Intel Xeon).", "a search for a fragment's poses with the learned potential PET-MAD (86 atoms): 191 s on 16 vCPUs (Intel Xeon).", "a search for a step's saddles with the learned potential PET-MAD, 3 runs (87 to 96 atoms): 1,332 to 3,400 s each on 16 vCPUs (AMD EPYC, Intel Xeon).", "a search for a fragment's poses among spectators with the learned potential PET-MAD (95 atoms): 217 s on 16 vCPUs (Intel Xeon).", "rev-vdW-DF2 search for a saddle and its ends in our DFT code, with the learned potential PET-MAD choosing the steps (96 atoms): 982 s on 16 vCPUs (AMD EPYC).", "r²SCAN+rVV10 single point on a slab in our DFT code, with a search for lower electronic states, 2 runs (93 to 96 atoms): 163 to 203 s each on 16 vCPUs (AMD EPYC, Intel Xeon).", "optB88-vdW single point on a slab in our DFT code, with a search for lower electronic states, 2 runs (93 to 96 atoms): 54 to 141 s each on 16 vCPUs (AMD EPYC, Intel Xeon).", "RPBE single point on a slab in our DFT code, with a search for lower electronic states, 2 runs (93 to 96 atoms): 46 to 51 s each on 16 vCPUs (AMD EPYC, Intel Xeon).", "rev-vdW-DF2 force constants of an adsorbate by finite differences in our DFT code (96 atoms): 828 s on 16 vCPUs (Intel Xeon)."]}